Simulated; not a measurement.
{"formula": "BaEu2CoO5", "space_group": "Immm", "property": "optical response and colour of a metal", "method": {"name": "r²SCAN+U (U = 2.3 eV on Co)", "program": "dft", "known_error": "In our tests on 21 metals, its reflectance near 633 nm missed the measured one by 4 percentage points in the median, but by 19 to 28 in copper, TiN and AuAl₂, and in an earlier test by 38 in VN."}, "notes": ["The spectrum is that of independent particles, without local fields or spin–orbit coupling. The free electrons' damping isn't calculated, but taken as 0.1 eV. The transitions between bands are smeared by 0.1 eV, and their lifetimes, which would smooth peaks and dips, are left out.", "A reflectance is a flat surface's at normal incidence, and the colour is that of its mirror reflection in daylight. They and ε are means over polarisations. The film is free-standing and has that mean ε, and the sunlight is AM1.5G. The sphere is far smaller than the wavelength, and a value for a range is a mean over photon energy.", "These are the figures of the magnetic order that is given, and can change much with that order. The plasma energy and colour can be far off if the moments are false. r²SCAN+U misplaces the f levels of Eu, so the transitions from or to them are unreliable.", "The lowest plasmon is taken as the first energy at which ε₁ rises through zero with an ε₂ under 2, or under 5 if that zero is sharp. The strongest peak of energy loss can lie far higher.", "The remaining notes are on the crystal's structure and ground state.", "r²SCAN can make the volume of a compound of divalent Eu 5% too small. It also binds trivalent Eu too weakly, by about 0.6 eV for each Eu atom beyond its usual error, in our test against measurement.", "r²SCAN+U can choose the wrong magnetic order, or give one to a crystal that really has none."], "caution": "The crystal's structure or ground state is in some doubt; see the notes after the results.", "values": {"unscreened_plasma_energy_of_free_electrons_eV": 0.77, "least_unscreened_plasma_energy_over_polarisations_eV": 0.53, "polarisation_of_plasmon_and_onset": "along a", "lowest_plasmon_eV": 1.22, "interband_onset_eV": null, "width_of_clear_window_above_plasmon_eV": 0.0, "reflectance_percent": {"450 nm": 12, "550 nm": 12, "633 nm": 12, "650 nm": 11}, "permittivity_at_633_nm": {"ε1": 4.2, "ε2": 0.63}, "interband_ε2": {"0.5 eV": 9.0, "0.75 eV": 2.5, "1 eV": 2.7, "1.25 eV": 1.7, "1.5 eV": 0.98, "2 eV": 0.73, "3 eV": 0.49, "5 eV": 1.6}, "colour_CIELAB": {"L*": 42, "a*": 2, "b*": -1, "C*": 2}, "sunlight_absorbed_by_an_opaque_piece_percent": 85, "daylight_through_a_10_nm_film_percent": 88, "width_of_hyperbolic_range_eV": 0.05, "absorption_of_a_small_sphere_in_water_um2_per_um3": {"400 to 700 nm": 2.9, "700 to 1350 nm": 5.7}, "mean_interband_ε2_from_800_to_2500_nm": 2.6}, "structure": {"cell": {"a": 3.778, "b": 5.888, "c": 11.607}, "sites": [["Ba", "2a", 0, 0, 0], ["Eu", "4j", 0.5, 0, 0.295], ["Co", "2c", 0.5, 0.5, 0], ["O", "2d", 0.5, 0, 0.5], ["O", "8l", 0, 0.2405, 0.3568]], "relaxed_in": "r²SCAN+U (U = 2.3 eV on Co)", "starting_structure": "a calculated one from the Materials Project"}, "ground_state": {"method": "r²SCAN+U", "program": "dft", "energy_above_hull_meV_per_atom": 0, "magnetic_order": "ferromagnetic", "kind_of_order_is_decided_in_this_method": false}, "notes_on_the_results": {"notes": ["The DFT code chose how many empty bands to sum for the spectrum, and its ε₁ includes the higher ones' part at each photon energy. The spectrum's run starts from the saved density of an earlier SCF, which was checked to have the ground state's energy and moments. That SCF may have taken several tries, with other starts or solvers. Those count in the run's time, but not in its input, iterations or warnings.", "The free electrons' plasma energy is 0.77 eV (1.0 along a, 0.5 along b and 0.7 along c). The plasmon is given for light polarised along a, where the crystal conducts best. With the transitions between bands, the lowest plasmon lies at 1.22 eV, where that polarisation's ε₁ rises through zero and ε₂, with the free electrons' part, is 1.5. By axis, the lowest plasmons are: 1.22 eV along a, none under 8 eV (a zero at 0.16 eV is too damped) along b and none under 8 eV (a zero at 0.41 eV is too damped) along c.", "Up to 8 eV, the mean ε₂ of the transitions between bands has local peaks of 1.1 at 2.2 eV and 1.8 at 4.2 eV. For light polarised along a, the ε₂ of the transitions between bands is already over 1 at 0.3 eV, the lowest energy that is looked at, so no onset is given. But it falls under 1 higher up. Counting only energies below 5 eV, it stays there longest from 1.30 eV, and that stretch ends at 3.61 eV. It is over 1 at the plasmon, so no clear window, in which it would stay under 1, opens there.", "At 633 nm, depending on the polarisation, it reflects 10% along a, 13% along b and 13% along c, a contrast of 3 points.", "Between 0.5 and 5 eV, a small sphere of it in water absorbs with its most prominent peak at 0.75 eV, where its cross-section for each volume is 12 μm² per μm³ and ε is −3.4 + 2.9i for the polarisation that absorbs most. The sphere's plasmon needs ε₁ near −3.5 and a small ε₂.", "From 0.71 eV to 0.76 eV the crystal is hyperbolic: ε₁ is negative for one polarisation and positive for another, and in both larger in size than ε₂. The loss matters least at 0.75 eV, where ε is −3.4 + 2.9i along a, 3.0 + 2.3i along b and 3.3 + 2.7i along c. Its lower end is set by the positive ε₁, and just beyond it ε is 2.9 + 3.0i along c. Its upper end is set by the negative ε₁, and just beyond it ε is −2.8 + 2.9i along a.", "The remaining notes are on the crystal's structure and ground state.", "Its Eu has a moment of about 6 μB, which marks it as trivalent, or nearly so. The real trivalent ion has no moment in its ground state, since its orbital moment, which is left out here, cancels its spin. r²SCAN+U also puts its one empty majority-spin 4f level at or just above the Fermi level, which closes any real gap or makes it far too narrow.", "The magnetic order is undecided, since the lowest states are too close to rank with confidence.", "r²SCAN puts europium's filled 4f states too high, which often closes a gap, and then makes its magnetic order unreliable. In that functional the crystal's electrons nearly fill whole bands, so the real one may well be a semiconductor."]}, "run_times": {"this_property": ["r²SCAN+U single point with independent-particle optics (9 atoms, 648 k-points, k·p interpolation between the k-points, spin-polarised): 2.7 h on 16 vCPUs (Intel Xeon)."]}}